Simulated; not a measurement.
{"material": "amorphous SiO₂/largely crystalline HfO₂ with an oxide layer of 50% Hg and 50% Sn", "family": "dipole layers between amorphous silica and largely crystalline hafnia", "design": {"dopant": "Hg", "codopant": "Sn", "share": 50}, "added_cations_1e14_per_cm2": {"Hg": 3.63, "Sn": 3.63}, "method": "Learned potentials made this structure. NEP89 quenched the two films, and PET-MAD relaxed them, and then, with every mass set to 25 u, melted the middle of the stack at 5000 K, held it at 3200 K for 4.5 ps, cooled it to 1400 K in 9 ps and then to 100 K, and relaxed it. r²SCAN at 500 eV (PAW, Γ point, dipole correction) then relaxed it for up to 12 steps, towards 0.12 eV/Å. Atoms tagged 0 stayed where the potentials put them, and those tagged 2 moved as one body. The undoped stacks' and crystalline oxides' values were calculated beforehand in the DFT code, with the same PAW files. A threshold shift is the vacuum step of a blank, which is the same stack with a layer of HfO₂, less this stack's.", "check_against_measurements": "This method missed its check: for six elements, differences between mean shifts were 0.32 V off, where 0.25 was allowed and predicting no change gives 0.44. That supports a large change's direction, and not its size. The other quantities are unchecked. No measured shift was compared for Hg. No measured shift was compared for Sn.", "limits": "There is no silicon channel, gate metal or fixed charge, and the layer was put at the interface by hand. The potentials have no explicit long-range electrostatics. PET-MAD's energies favour large dipoles more than r²SCAN's do, so it probably exaggerates differences between layers. The slab's free faces can set its gap. The melt's height is fixed by an assumed volume for each oxide, which the added thickness mostly repeats.", "note": "This is one small glass. Its step scatters from glass to glass by 0.6 to 1.2 V, depending on the layer, so only the mean of many is a prediction. A state's shares are as the DFT code divides it among the atoms, and another division would give other shares.", "zero_of_the_shifts": "The blank only adds HfO₂ to HfO₂, which should shift nothing, yet its vacuum step lies 0.26 ± 0.05 V from that of the stack with no layer, for an unknown cause. So the zero of these shifts is unsure by about that much, and those from the blank were mostly more negative than the measured ones.", "threshold_shift_of_all_cells_V": {"mean": -0.387, "standard_error": 0.074, "cells": 104, "mean_from_the_stack_with_no_layer": -0.126}, "r2SCAN": {"vacuum_step_hafnia_less_silica_eV": -1.944, "slab_gap_eV": 2.287, "highest_filled_state_shares": {"O": 0.95, "Si": 0.0, "Hf": 0.04, "Sn": 0.0, "Hg": 0.0}, "lowest_empty_state_shares": {"O": 0.54, "Si": 0.02, "Hf": 0.05, "Sn": 0.18, "Hg": 0.21}, "threshold_shift_V": 0.516, "largest_force_left_eV_per_angstrom": 0.339, "dopants": {"Hg": {"effective_coordination_number": 2.64, "oxygen_bond_angstrom": 2.095, "share_of_its_oxygens_on_Si": 0.55, "share_of_its_oxygens_on_Hf": 0.64}, "Sn": {"effective_coordination_number": 5.17, "oxygen_bond_angstrom": 2.05, "share_of_its_oxygens_on_Si": 0.22, "share_of_its_oxygens_on_Hf": 0.83}}, "Si_O_Si_bridges": 39, "oxygens_on_one_Si": 18, "O_O_bonds": 0}, "structure_from_the_learned_potentials": {"cell_angstrom": [10.5, 10.5, 29.0], "elements": "O Si Si Si O O O Si O O O Si Si O Si O Si Si Si O Si O O Si O O O Si Si O O O O O Si O O Si O O Si O O O O Si O O Si O O O O Si O Si O O O Si Si O O Si O O O O O O O O O O O O O O O Hf O O O Hf O O O Hf O O Hf O Hf O O O O Hf O O O Hf O O Hf O O Hf Hf Hf O O O Hf O Hf O O O O O Hf Hf Hf Hf O O O Hf Hf O O Hf O O O Hf Hf Hf O Hf O O O O O Sn O Hg O O Sn Hg Sn O O O O Hg O O Hg O Sn", "tags": "00111100000110111001000110100110001110100111110011010100111110001101111012212111111212121221211121122221122121122121221212122111122212221121222111111111111111111111", "positions_angstrom": [[3.377, 3.662, 5.822], [4.443, 4.417, 6.806], [7.15, 6.544, 8.991], [1.321, 10.404, 19.131], [7.964, 7.195, 12.345], [2.986, 5.663, 13.443], [4.053, 10.207, 8.271], [3.452, 9.07, 7.268], [10.32, 10.194, 5.636], [0.429, 7.787, 6.919], [9.6, 4.135, 7.134], [3.493, 9.512, 12.058], [4.803, 0.302, 9.539], [0.727, 4.237, 5.178], [7.2, 2.789, 15.762], [4.218, 1.77, 9.741], [0.863, 8.217, 11.292], [1.226, 7.245, 8.268], [0.24, 4.218, 8.252], [4.833, 7.074, 14.772], [5.361, 7.169, 6.75], [0.87, 9.965, 8.091], [9.397, 2.346, 5.145], [8.397, 8.225, 11.196], [2.353, 3.47, 10.321], [4.699, 8.564, 6.364], [7.84, 1.678, 11.062], [9.644, 3.925, 5.547], [10.428, 0.563, 8.766], [1.93, 9.444, 11.589], [9.03, 0.006, 9.355], [4.219, 6.012, 6.683], [7.773, 5.666, 7.778], [6.551, 6.678, 5.758], [3.867, 3.318, 9.788], [4.787, 3.922, 10.993], [10.334, 3.696, 9.721], [0.819, 9.331, 6.591], [2.966, 2.065, 15.258], [2.749, 7.837, 8.106], [1.814, 3.294, 6.025], [8.235, 7.493, 9.73], [0.96, 10.389, 14.834], [3.751, 0.05, 13.289], [7.202, 4.254, 12.351], [4.254, 6.7, 13.313], [6.019, 4.172, 6.414], [0.948, 5.666, 8.364], [7.693, 0.308, 10.233], [6.394, 0.375, 9.264], [9.992, 1.498, 7.512], [9.872, 8.812, 11.512], [1.41, 1.772, 5.615], [6.008, 4.863, 11.441], [2.364, 9.515, 6.14], [7.235, 5.285, 6.268], [3.867, 8.01, 12.499], [0.594, 2.719, 12.141], [0.839, 7.765, 9.746], [0.903, 2.778, 10.566], [8.209, 5.615, 16.45], [4.112, 3.984, 8.331], [5.928, 7.349, 8.278], [10.37, 1.303, 5.931], [6.544, 5.555, 10.105], [0.807, 1.298, 9.899], [1.483, 3.366, 7.623], [7.447, 9.532, 11.22], [4.457, 9.925, 10.844], [2.027, 7.494, 15.606], [5.456, 5.945, 12.546], [8.346, 4.826, 5.152], [1.624, 1.21, 20.076], [3.328, 5.28, 22.038], [10.326, 0.029, 22.034], [5.106, 9.067, 19.795], [6.826, 7.807, 21.847], [5.121, 6.397, 20.204], [1.126, 7.005, 12.297], [3.45, 3.094, 19.743], [0.979, 0.205, 17.542], [7.507, 4.414, 15.451], [2.652, 4.219, 18.093], [10.328, 3.806, 23.423], [1.742, 3.882, 20.422], [8.576, 2.512, 23.794], [8.191, 0.882, 20.166], [1.577, 1.142, 22.317], [1.674, 6.943, 20.216], [5.076, 7.764, 23.803], [3.328, 3.804, 23.42], [4.989, 1.369, 20.156], [5.079, 1.141, 22.317], [8.333, 8.5, 19.033], [0.43, 7.704, 17.71], [3.909, 9.975, 16.51], [3.326, 2.553, 21.834], [4.636, 0.602, 14.966], [8.222, 3.716, 19.767], [1.581, 4.952, 23.854], [3.327, 0.026, 22.031], [8.577, 6.398, 22.334], [1.576, 2.512, 23.788], [2.751, 9.523, 19.061], [1.255, 5.824, 17.412], [8.577, 10.208, 23.851], [10.328, 5.282, 22.042], [7.092, 9.576, 19.935], [10.326, 9.061, 23.43], [0.394, 8.928, 15.983], [6.215, 9.938, 14.898], [5.077, 2.511, 23.789], [10.32, 2.557, 21.836], [7.984, 5.684, 13.544], [5.078, 4.951, 23.853], [10.152, 7.551, 19.606], [10.318, 7.808, 21.848], [8.574, 7.765, 23.809], [7.717, 6.84, 15.402], [6.826, 2.555, 21.835], [0.236, 9.449, 19.763], [8.576, 1.145, 22.32], [6.889, 5.376, 19.657], [5.079, 6.393, 22.331], [6.828, 3.804, 23.422], [6.451, 0.287, 18.329], [0.033, 5.426, 18.976], [8.91, 9.543, 16.362], [6.854, 2.234, 19.374], [3.327, 9.06, 23.426], [6.829, 5.28, 22.039], [1.578, 10.207, 23.848], [10.434, 3.633, 19.803], [5.076, 10.207, 23.849], [1.574, 7.765, 23.801], [8.579, 4.953, 23.855], [0.84, 6.245, 14.095], [3.517, 7.623, 19.756], [6.827, 9.059, 23.429], [3.184, 6.857, 17.889], [1.577, 6.394, 22.331], [6.828, 0.027, 22.034], [3.325, 7.805, 21.846], [8.517, 6.372, 20.321], [5.704, 8.107, 17.244], [3.467, 1.803, 18.083], [7.165, 8.697, 16.093], [1.558, 4.598, 15.752], [9.331, 1.076, 17.2], [7.4, 2.562, 17.36], [5.46, 3.807, 19.51], [3.915, 7.866, 16.331], [3.252, 3.786, 14.173], [1.974, 2.742, 16.912], [8.4, 1.971, 15.004], [9.785, 5.553, 16.474], [0.206, 2.789, 17.937], [5.752, 2.314, 15.196], [8.159, 1.788, 13.004], [9.788, 5.13, 13.56], [7.34, 5.695, 17.785], [0.81, 1.17, 13.38], [10.194, 7.732, 14.607], [4.433, 0.055, 18.54]]}, "structure_after_r2SCAN": {"cell_angstrom": [10.5, 10.5, 29.0], "elements": "O Si Si Si O O O Si O O O Si Si O Si O Si Si Si O Si O O Si O O O Si Si O O O O O Si O O Si O O Si O O O O Si O O Si O O O O Si O Si O O O Si Si O O Si O O O O O O O O O O O O O O O Hf O O O Hf O O O Hf O O Hf O Hf O O O O Hf O O O Hf O O Hf O O Hf Hf Hf O O O Hf O Hf O O O O O Hf Hf Hf Hf O O O Hf Hf O O Hf O O O Hf Hf Hf O Hf O O O O O Sn O Hg O O Sn Hg Sn O O O O Hg O O Hg O Sn", "tags": "00111100000110111001000110100110001110100111110011010100111110001101111012212111111212121221211121122221122121122121221212122111122212221121222111111111111111111111", "positions_angstrom": [[3.377, 3.662, 5.822], [4.443, 4.417, 6.806], [7.128, 6.527, 8.995], [0.677, 10.34, 18.901], [7.766, 7.177, 12.305], [2.791, 5.405, 13.279], [4.053, 10.207, 8.271], [3.452, 9.07, 7.268], [10.32, 10.194, 5.636], [0.429, 7.787, 6.919], [9.6, 4.135, 7.134], [3.359, 9.399, 11.986], [4.77, 0.274, 9.569], [0.727, 4.237, 5.178], [6.566, 2.77, 15.64], [4.161, 1.731, 9.774], [0.747, 8.189, 11.219], [1.226, 7.245, 8.268], [0.24, 4.218, 8.252], [4.352, 6.878, 14.771], [5.361, 7.169, 6.75], [0.87, 9.965, 8.091], [9.397, 2.346, 5.145], [8.281, 8.222, 11.206], [2.369, 3.505, 10.283], [4.699, 8.564, 6.364], [7.952, 1.724, 10.986], [9.644, 3.925, 5.547], [10.428, 0.563, 8.766], [1.808, 9.414, 11.494], [9.028, -0.013, 9.345], [4.219, 6.012, 6.683], [7.773, 5.666, 7.778], [6.551, 6.678, 5.758], [3.887, 3.299, 9.783], [4.839, 3.853, 10.976], [10.349, 3.695, 9.73], [0.819, 9.331, 6.591], [2.383, 1.828, 15.187], [2.749, 7.837, 8.106], [1.814, 3.294, 6.025], [8.172, 7.521, 9.731], [0.23, 10.031, 14.464], [3.518, -0.08, 13.244], [7.145, 4.34, 12.421], [4.002, 6.541, 13.235], [6.019, 4.172, 6.414], [0.948, 5.666, 8.364], [7.701, 0.328, 10.223], [6.361, 0.382, 9.312], [9.992, 1.498, 7.512], [9.773, 8.748, 11.548], [1.41, 1.772, 5.615], [5.978, 4.883, 11.461], [2.364, 9.515, 6.14], [7.235, 5.285, 6.268], [3.634, 7.89, 12.459], [0.8, 2.68, 12.159], [0.716, 7.804, 9.673], [0.942, 2.786, 10.551], [7.49, 5.478, 16.378], [4.112, 3.984, 8.331], [5.928, 7.349, 8.278], [10.37, 1.303, 5.931], [6.517, 5.546, 10.105], [0.797, 1.298, 9.909], [1.483, 3.366, 7.623], [7.419, 9.592, 11.251], [4.394, 9.842, 10.84], [1.484, 7.344, 15.33], [5.264, 5.931, 12.483], [8.346, 4.826, 5.152], [0.923, 1.104, 19.906], [2.65, 5.193, 21.851], [9.649, -0.058, 21.848], [4.425, 8.995, 19.757], [6.149, 7.721, 21.66], [4.432, 6.296, 20.039], [1.041, 6.927, 12.141], [2.794, 3.002, 19.572], [0.611, 0.346, 17.32], [6.8, 4.384, 15.323], [1.861, 3.933, 17.86], [9.65, 3.719, 23.236], [1.067, 3.794, 20.244], [7.898, 2.426, 23.608], [7.5, 0.73, 19.989], [0.899, 1.056, 22.13], [0.964, 6.896, 20.03], [4.399, 7.678, 23.616], [2.65, 3.718, 23.233], [4.335, 1.264, 20.002], [4.401, 1.055, 22.13], [7.443, 8.38, 18.52], [-0.267, 7.468, 17.393], [3.235, 9.794, 16.428], [2.648, 2.467, 21.647], [4.193, 0.436, 14.99], [7.544, 3.622, 19.66], [0.903, 4.866, 23.667], [2.649, -0.06, 21.845], [7.9, 6.311, 22.148], [0.899, 2.425, 23.601], [2.062, 9.402, 18.944], [0.546, 5.538, 17.129], [7.9, 10.122, 23.664], [9.65, 5.195, 21.855], [6.398, 9.425, 19.794], [9.649, 8.975, 23.243], [-0.3, 8.561, 15.573], [5.73, 9.813, 15.25], [4.4, 2.424, 23.602], [9.642, 2.471, 21.649], [8.029, 5.791, 13.62], [4.4, 4.865, 23.666], [9.554, 7.393, 19.334], [9.641, 7.722, 21.662], [7.897, 7.679, 23.622], [7.211, 6.863, 15.514], [6.148, 2.469, 21.648], [-0.542, 9.384, 19.282], [7.899, 1.059, 22.133], [6.202, 5.263, 19.548], [4.402, 6.307, 22.144], [6.151, 3.718, 23.236], [5.774, 0.118, 18.192], [-0.643, 5.299, 18.798], [8.421, 9.448, 16.162], [6.182, 2.13, 19.21], [2.65, 8.974, 23.24], [6.152, 5.194, 21.852], [0.901, 10.121, 23.661], [9.759, 3.504, 19.634], [4.398, 10.121, 23.662], [0.897, 7.679, 23.614], [7.901, 4.867, 23.668], [0.689, 5.93, 13.801], [2.846, 7.503, 19.55], [6.15, 8.973, 23.242], [2.429, 6.672, 17.726], [0.9, 6.308, 22.144], [6.15, -0.059, 21.848], [2.647, 7.719, 21.659], [7.844, 6.396, 20.111], [4.932, 7.902, 17.325], [2.942, 1.681, 17.956], [6.637, 8.575, 16.535], [1.003, 4.502, 15.453], [8.731, 0.917, 16.956], [6.647, 2.496, 17.242], [4.777, 3.71, 19.38], [3.298, 7.69, 16.208], [2.907, 3.559, 14.177], [1.284, 2.289, 16.833], [7.836, 2.002, 14.958], [9.053, 5.21, 16.311], [-0.579, 2.648, 17.76], [5.154, 2.245, 15.029], [7.91, 1.916, 12.943], [9.661, 4.861, 13.25], [6.621, 5.544, 17.699], [0.525, 1.008, 13.202], [9.626, 7.182, 14.327], [3.763, -0.1, 18.411]]}, "run_times": ["melt and quench of 2 cells with the learned potential PET-MAD, 64 runs (164 atoms): 2,399 to 5,592 s each on 4 vCPUs (AMD EPYC, Intel Xeon).", "r²SCAN relaxation, 123 runs (164 atoms): 128 to 1,615 s each on 16 vCPUs (AMD EPYC, Intel Xeon).", "HSE06 single point, 4 runs (164 atoms): 412 to 1,012 s each on 16 vCPUs (AMD EPYC, Intel Xeon)."]}